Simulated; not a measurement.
{"formula": "Ni2In3", "space_group": "P-3m1", "property": "surface energy and work function", "of": {"face": "(1 0 -1 0)", "termination": "half a plane of In, with NiIn at 1.27 Å beneath it as cut"}, "method": {"name": "r²SCAN on a slab", "program": "dft", "known_error": "In our r²SCAN tests, work functions were 0.2 eV too low on average and up to 0.7 (37 faces of 16 crystals), and five elements' mean surface energies within 21% of measurement; compounds' are untested."}, "notes": ["The slab has no spin, so any moment that Ni would take up at the face is left out.", "The surface stress is rough: in our test on one face of a metal, it went from 0.8 to 1.9 N/m with the mesh and the thickness.", "The cut leaves half of one plane on each side, and a face that ends in a whole plane can have very different values.", "The cut breaks 21.6 Ni–In (2.64 to 2.77 Å), 17.3 In–In (2.97 to 3.15 Å) and 4.3 Ni–Ni (2.94 Å) bonds per nm², for the two new faces together.", "The slab is bare and stoichiometric. A learned potential (PET-OMat) chose its cut and starting positions, from which r²SCAN relaxed it. A reconstruction may have been missed, and no other thickness was tried."], "values": {"surface_energy_J_per_m2": 1.19, "work_function_eV": 4.35, "tensile_surface_stress_averaged_over_directions_N_per_m": 1.5, "outer_atoms_move_out_from_slab_middle_A": {"In": -0.03}}, "structure": {"cell": {"a": 4.384, "c": 5.286}, "sites": [["Ni", "2d", "1/3", "2/3", 0.1413], ["In", "1a", 0, 0, 0], ["In", "2d", "1/3", "2/3", 0.6466]], "relaxed_in": "r²SCAN", "starting_structure": "a measured one from the Crystallography Open Database", "slab": {"atoms": 40, "thickness_A": 15.2, "surface_cell": {"a": 5.29, "b": 8.77, "gamma": 90.0}}}, "ground_state": {"method": "r²SCAN", "program": "dft", "energy_above_hull_meV_per_atom": 0, "magnetic_order": "none"}, "notes_on_the_results": {"notes": ["Another cut of this face gives 1.2 J/m², as the mean of its two sides."]}, "run_times": {"this_property": ["The learned potential PET-OMat, screening and relaxations of candidate slabs, 3 runs (at most 112 atoms): from 27 s (1 face) to 3.2 min (12 faces) on 16 vCPUs (AMD EPYC), summing to 4.3 min.", "r²SCAN relaxation in a fixed cell, 4 runs (cell with vacuum): from 20 s (15 atoms, 81 k-points, 4 steps) to 4.9 min (40 atoms, 35 k-points, 6 steps) on 16 vCPUs, summing to 11 min.", "r²SCAN single point, 4 runs: from 38 s (20 atoms, 143 k-points, cell with vacuum) to 80 s (40 atoms, 77 k-points, cell with vacuum) on 16 vCPUs (AMD EPYC), summing to 3.7 min.", "r²SCAN single point, 4 runs: from 16 s (5 atoms, 13×13×13 k-mesh) to 94 s (5 atoms, 2,640 k-points) on 4 vCPUs (AMD EPYC), summing to 3.8 min.", "Together these used 5.2 vCPU-hours.", "These runs were for 4 cuts of its faces together."]}}